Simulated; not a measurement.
{"formula": "Ca3GeO", "space_group": "Pnma", "property": "surface energy and band edges", "of": {"face": "(0 1 0)", "terminations": ["Ca, with O at 0.18 Å beneath it as cut", "CaGe, with Ca at 2.17 Å beneath it as cut"]}, "method": {"name": "r²SCAN on a slab", "program": "dft"}, "notes": ["The cut breaks 13.5 Ca–Ge (3.12 to 3.35 Å) and 4.5 Ca–O (2.37 Å) bonds per nm², besides 4.5 Ca–Ge (3.58 Å) contacts, for the two new faces together.", "The slab's two sides differ, so its energy and stress are their means, and any pair of numbers is in the order of the terminations.", "The slab is bare and stoichiometric. A learned potential (PET-OMat) chose its cut."], "caution": "Some of these results are doubtful; see the notes after them.", "structure": {"cell": {"a": 6.649, "b": 9.413, "c": 6.669}, "sites": [["Ca", "4c", 0.002, 0.25, 0.0384], ["Ca", "8d", 0.2353, 0.0195, 0.7352], ["Ge", "4c", 0.4934, 0.25, -0.0011], ["O", "4a", 0, 0, 0]], "relaxed_in": "r²SCAN", "starting_structure": "a measured one from the Crystallography Open Database", "slab": {"atoms": 60, "thickness_A": 28.2, "surface_cell": {"a": 6.65, "b": 6.67, "gamma": 90.0}}}, "values": {"mean_surface_energy_J_per_m2": null, "ionisation_energy_eV": null, "electron_affinity_eV": null}, "ground_state": {"method": "r²SCAN", "program": "dft", "energy_above_hull_meV_per_atom": 0, "magnetic_order": "none"}, "notes_on_the_results": {"notes": ["As cut, the slab has an electric field inside, from a polar cut or from charge that passes between its sides, and it wasn't relaxed. Another termination of this face needn't have one. Such a field tilts a slab's levels, and makes its energy depend on its thickness. So its figures are unreliable, and none is given as a value.", "The remaining notes are on the crystal's structure and ground state.", "In r²SCAN, a gap as narrow as this crystal's is often half the real one, or less."], "on_the_method": {"known_error": "None applies, since it gives no value."}}, "run_times": {"this_property": ["The learned potential PET-OMat, screening and relaxations of candidate slabs, 4 runs (at most 128 atoms): from 58 s (1 face) to 6.6 min (12 faces) on 16 vCPUs, summing to 11 min.", "r²SCAN relaxation in a fixed cell, 6 runs (cell with vacuum): from 4.1 min (40 atoms, 12 k-points, 7 steps) to 22 min (120 atoms, 6 k-points, 6 steps) on 16 vCPUs (AMD EPYC), summing to 57 min.", "r²SCAN single point, 10 runs: from 28 s (20 atoms, 567 k-points) to 7.9 min (60 atoms, 81 k-points, cell with vacuum) on 16 vCPUs (AMD EPYC), summing to 25 min.", "r²SCAN single point, 6 runs: from 26 s (20 atoms, 90 k-points) to 90 s (40 atoms, 6 k-points, cell with vacuum) on 4 vCPUs (AMD EPYC), summing to 5.4 min.", "r²SCAN single point with band energies, 3 runs (bands at 14 k-points, cell with vacuum): from 3.9 min (60 atoms, 15 k-points) to 13 min (120 atoms, 9 k-points) on 16 vCPUs (AMD EPYC), summing to 22 min.", "r²SCAN single point with band energies, 2 runs (20 atoms, bands at 1 k-point): 12 s (32 k-points) and 13 s (54 k-points) on 4 vCPUs (AMD EPYC).", "HSE06 single point, 3 runs: from 2.0 min (20 atoms, 32 k-points) to 12 min (40 atoms, 6 k-points, cell with vacuum) on 16 vCPUs (AMD EPYC), summing to 25 min.", "HSE06 single point (80 atoms, 4 k-points, cell with vacuum): 51 min on 32 vCPUs (AMD EPYC).", "Together these used 65 vCPU-hours.", "These runs were for 4 cuts of its faces together."]}}